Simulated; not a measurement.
{"subject": "Diffusion of one Ru adatom on two layers of pseudomorphic Zn on Cu(111)", "series": ["Adatoms on two layers of pseudomorphic Zn on Cu(111), in which the adatom changes", "Ru adatoms on Cu(111), with a pseudomorphic cap beneath them, in which the cap changes"], "substrate": "The cell has Cu₄₈Zn₃₂ and one adatom, in 10.07 × 10.07 Å at 60°, and is 23.7 Å high. It was cut from the fcc crystal (a = 3.561 Å in r²SCAN+rVV10), with close-packed rows along x, and its lowest 32 atoms are held. The added element's arrangement is a chosen model, begun on the sites that continue the metal's own stacking, and wasn't compared with others, such as mixed, clustered or misfitted ones. The clean slab was relaxed in each semilocal method, also from one random shake, which found nothing lower by over 0.02 eV. No other reconstruction was tried, whatever the real face does.", "method": {"r²SCAN+rVV10": "Plane-wave PAW in the DFT code, with a cutoff of 450 eV (the middle of a smooth one), 3 × 3 k-points centred on Γ, Gaussian smearing of 0.15 eV extrapolated to zero, and a dipole correction. Spin is collinear, with a free moment. Each site and saddle is converged to 0.03 eV/Å on DFT's own forces, and each saddle's DFT curvature along its path is negative or nearly zero, unless a doubt says otherwise. Forces had an SCF tolerance of 1e-6 eV an atom, which is looser than the default. Each energy had the default, and the program's search for lower electronic states.", "PBEsol": "Converged in the same way at its own lattice constant (+0.1%), with a cutoff of 420 eV. Its points began at r²SCAN+rVV10's, and it had no search of its own for other sites or paths.", "RPBE": "Converged in the same way at its own lattice constant (+3.2%), with a cutoff of 420 eV. Its points began at r²SCAN+rVV10's, and it had no search of its own for other sites or paths.", "search": "The learned potential PET-MAD-S v1.6.0 and then PET-OMAD-S v1.0.0, corrected to this case's 23 r²SCAN+rVV10 points, proposed the structures. From 6 unlike places it found 1 site and traced 1 path between sites. Exchange with the surface's atoms isn't covered. Every energy here is DFT's, but which sites a saddle joins, and the stability of each point in other directions, rest on that corrected potential.", "left_out": "The energies have no zero-point or thermal part, and no spin–orbit coupling. The cell is neutral, and the surface has no defects but those named."}, "known_errors": ["No measurement on a strained, capped, alloyed or partly covered metal was compared. Against 87 measured barriers on flat faces, mostly of metals, r²SCAN+rVV10's median error is 26% (0.08 eV), more often too high than too low, which misses our mark of 20%. Between cases that share an adatom or a substrate and differ by over 0.1 eV, it has the right order in 169 of 186 pairs, with a mean error of 47% of the mean difference. The measurements have errors too, and those of different laboratories sometimes differ severalfold. On the 67 that all three have, the median errors are 25% in r²SCAN+rVV10, 26% in PBEsol and 19% in RPBE.", "Against 26 measured adsorption energies of metal atoms, nearly all on metals, r²SCAN+rVV10's median error is 26% (0.53 eV; always guessing the measured median gives 15%), and it binds too strongly in 21. That misses our mark of 10%.", "A harder search from other starts, begun on another potential, was made for 24 random cases of this sort. It changed none of 31 barriers by over 0.03 eV, and 2 more had a value in only one of the searches. Rearranged structures are only met by chance, and it met one over 0.1 eV below the usual search's lowest in 1 of those cases. In one its lowest site was 1.6 eV (20%) higher.", "In 15 random cases on flat metals, two more layers with a finer k-mesh and more vacuum changed barriers by a mean of 0.01 eV (2% of their mean size) and at most 0.03 eV, and adsorption energies by a mean of 0.04 eV (1% or less of their mean size) and at most 0.14 eV. In 1 case the larger cell gave no barrier. In one more the two cells' lowest sites were unlike structures, 2.8 eV apart.", "In 11 random cases on flat metals, a wider cell changed barriers by a mean of 0.01 eV (3% of their mean size) and at most 0.07 eV, and adsorption energies by a mean of 0.04 eV (1% of their mean size) and at most 0.11 eV. In one more the two cells' lowest sites were unlike structures, 1.1 eV apart."], "meanings": "An adsorption energy is from the clean slab and the free atom, and is negative where the atom binds. A barrier for hopping is the highest saddle on the lowest route that was found from the adatom's lowest site to a copy of it, less that site's energy. A structure counts as rearranged, and not as a site, if an atom of the slab has left its place, or if the adatom lies over 2 Å below where it would touch the slab from above (by covalent radii).", "doubts": ["Some of these results are doubtful; see the notes after them."], "energies_eV": {"barrier for hopping, in the easiest direction": {"r²SCAN+rVV10": 0.564, "PBEsol": 0.852, "RPBE": 0.871}, "adsorption energy": {"r²SCAN+rVV10": -3.587, "PBEsol": -4.56, "RPBE": -3.46}}, "not_found": ["The adsorption energy in the rearranged structure isn't given in r²SCAN+rVV10, as a structure that it uses has a whole endless row of the surface slid along, which only so small a cell allows."], "agreement_between_methods": ["The barrier for hopping spans 0.307 eV among these 3 methods, or 40% of their mean size.", "The adsorption energy spans 1.100 eV among these 3 methods, or 28% of their mean size.", "They agree on the sign of each energy that more than one of them gives."], "rates_per_second": {"about": "At 25, 100, 250 and 400 °C, for crossing one copy of that saddle from the site that its barrier counts from, by transition-state theory with no tunnelling or recrossing. Every method takes r²SCAN+rVV10's prefactors, which treat the adatom alone, on a held slab, as a quantum harmonic oscillator. The prefactors haven't been checked against measurements, and an error of 0.1 eV in a barrier changes a rate 49-fold at 25 °C and 5.6-fold at 400 °C.", "hopping, in the easiest direction": {"prefactor": "4.7e12, 4.6e12, 4.6e12, 4.6e12 (from vibrations of 3.5, 3.5 and 5.9 THz at the site, and 3.1 and 5.2 THz across the saddle)", "r²SCAN+rVV10": "1.4e3, 1.1e5, 1.7e7, 2.7e8", "PBEsol": "1.8e-2, 1.4e1, 2.8e4, 1.9e6", "RPBE": "8.8e-3, 7.9e0, 1.9e4, 1.4e6", "fastest_over_slowest": "1.5e5, 1.4e4, 9.1e2, 2.0e2"}}, "routes_in_r²SCAN+rVV10": {"barrier for hopping, in the easiest direction": "Routes of this height span the whole plane. On the corrected potential one of them has 1 move, of 2.5 Å, and advances by (1.3, 2.2) Å."}, "sites_and_saddles_in_r²SCAN+rVV10": {"lowest site": {"nearest_neighbours_A": "1 Zn at 2.30, 6 Zn at 2.68", "height_over_the_clean_slab's_outermost_atom_A": 1.52, "most_displaced_atom_of_the_slab": "Zn, by 0.78 Å", "adatom's_Bader_charge_e": -0.4, "adatom's_Hirshfeld_moment_muB": 1.25, "cell's_moment_muB": 1.05, "change_in_the_work_function_eV": -0.37, "atoms_around_the_adatom_A": "Ru 0.00 0.00 0.00; Zn 0.00 0.01 -2.30; Zn -1.25 2.16 -0.97; Zn -1.25 -2.16 -0.97; Zn -2.49 0.00 -0.97; Zn 1.25 -2.16 -0.98; Zn 1.25 2.16 -0.97; Zn 2.49 0.00 -0.97"}, "saddle of the hop": {"energy_over_the_lowest_site_eV": 0.564, "place": "a bridge", "nearest_neighbours_A": "2 Zn at 2.44, 1 Zn at 2.57, 1 Zn at 2.59", "height_over_the_clean_slab's_outermost_atom_A": 1.71, "most_displaced_atom_of_the_slab": "Zn, by 0.40 Å", "adatom's_Bader_charge_e": -0.12, "adatom's_Hirshfeld_moment_muB": 2.19, "cell's_moment_muB": 2.3, "change_in_the_work_function_eV": -0.53, "adatom's_rough_share_of_the_motion_along_the_path": 0.6, "atoms_around_the_adatom_A": "Ru 0.00 0.00 0.00; Zn -0.74 -1.12 -2.04; Zn 0.61 1.20 -2.04; Zn 1.84 -1.06 -1.44; Zn -1.93 1.12 -1.31; Zn 0.58 -3.26 -1.67; Zn 3.11 1.12 -1.67; Zn -3.22 -1.06 -1.67; Zn -0.69 3.32 -1.67; Zn -1.95 -3.26 -1.70; Zn 1.85 3.32 -1.70"}, "rearranged structure": {"energy_over_the_lowest_site_eV": -0.11, "nearest_neighbours_A": "1 Zn at 2.30, 6 Zn at 2.69", "height_over_the_clean_slab's_outermost_atom_A": 1.51, "most_displaced_atom_of_the_slab": "Zn, by 1.65 Å, with its neighbours 1 Ru at 2.30, 3 Zn at 2.41 Å", "adatom's_Bader_charge_e": -0.36, "adatom's_Hirshfeld_moment_muB": 1.39, "cell's_moment_muB": 1.34, "change_in_the_work_function_eV": -0.36, "atoms_around_the_adatom_A": "Ru 0.00 0.00 0.00; Zn 0.00 0.00 -2.30; Zn -2.49 0.00 -1.01; Zn -1.25 -2.16 -1.01; Zn 2.49 0.00 -1.01; Zn 1.25 -2.16 -1.01; Zn -1.25 2.16 -1.02; Zn 1.25 2.16 -1.02"}}, "clean_surface": {"work_function_eV": {"r²SCAN+rVV10": 4.46, "PBEsol": 4.41, "RPBE": 4.07}, "top_layer's_d_band_centre_from_the_Fermi_level_eV": {"r²SCAN+rVV10": {"Zn": -7.56}}}, "free_atom": {"moment_muB": {"r²SCAN+rVV10": 4.0, "PBEsol": 4.0, "RPBE": 4.0}}, "notes_on_the_results": {"doubts": ["The search met a structure in which the atom has gone beneath the surface, or displaced or reacted with its atoms, and which is 0.11 eV lower in r²SCAN+rVV10. So any barriers are those of a metastable adatom, and the barrier to that structure, which wasn't calculated, may be lower.", "At the rearranged structure an atom far from the adatom has moved by 1.5 Å, so its energy probably depends on the cell's size.", "The methods give the adatom unlike spins at its lowest site, with 1.2 μB in r²SCAN+rVV10, 0.0 μB in PBEsol and 0.0 μB in RPBE."]}, "run_times": ["r²SCAN+rVV10 relaxation of a bulk metal in the DFT code (1 atoms): 8 s on 8 vCPUs (AMD EPYC).", "r²SCAN+rVV10 relaxation of a clean slab (80 atoms): 428 s on 16 vCPUs (AMD EPYC).", "search for sites and paths on the learned potential PET-MAD-S v1.6.0 (81 atoms): 222 s on 8 vCPUs (Intel Xeon).", "r²SCAN+rVV10 single points that steer the search in the DFT code, 8 runs (81 atoms): 89 to 328 s each on 16 vCPUs (AMD EPYC, AMD EPYC 9R45, Intel Xeon, Intel Xeon 6975P-C).", "search for sites and paths on the learned potential PET-OMAD-S v1.0.0, corrected to the DFT points so far, 3 runs (81 atoms): 93 to 207 s each on 8 vCPUs (AMD EPYC, Intel Xeon).", "r²SCAN+rVV10 points that settle a minimum, and its search for lower states, in the DFT code, 2 runs (81 atoms): 318 to 967 s each on 16 vCPUs (AMD EPYC, AMD EPYC 9755).", "r²SCAN+rVV10 points that settle a saddle, and its search for lower states, in the DFT code (81 atoms): 790 s on 16 vCPUs (Intel Xeon).", "r²SCAN+rVV10 single point of a clean slab, with the search for lower states, in the DFT code (80 atoms): 640 s on 16 vCPUs (Intel Xeon).", "r²SCAN+rVV10 states of a free atom in the DFT code (1 atoms): 40 s on 8 vCPUs (AMD EPYC).", "r²SCAN+rVV10 single points for the adatom's vibrations in the DFT code, 2 runs (81 atoms): 450 to 1,387 s each on 16 vCPUs (AMD EPYC 9R45, Intel Xeon Platinum 8488C).", "PBEsol relaxation of a bulk metal in the DFT code (1 atoms): 7 s on 8 vCPUs (AMD EPYC).", "PBEsol relaxation of a clean slab, 2 runs (80 atoms): 19 to 198 s each on 16 vCPUs (AMD EPYC).", "PBEsol single point of a clean slab, with the search for lower states, in the DFT code (80 atoms): 263 s on 16 vCPUs (AMD EPYC).", "PBEsol states of a free atom in the DFT code (1 atoms): 14 s on 8 vCPUs (AMD EPYC).", "PBEsol points that settle a minimum, and its search for lower states, in the DFT code (81 atoms): 455 s on 16 vCPUs (AMD EPYC).", "PBEsol points that settle a saddle, and its search for lower states, in the DFT code (81 atoms): 383 s on 16 vCPUs (AMD EPYC).", "RPBE relaxation of a bulk metal in the DFT code (1 atoms): 6 s on 8 vCPUs (AMD EPYC).", "RPBE relaxation of a clean slab, 2 runs (80 atoms): 22 to 198 s each on 16 vCPUs (AMD EPYC).", "RPBE single point of a clean slab, with the search for lower states, in the DFT code (80 atoms): 338 s on 16 vCPUs (AMD EPYC).", "RPBE states of a free atom in the DFT code (1 atoms): 16 s on 8 vCPUs (AMD EPYC).", "RPBE points that settle a minimum, and its search for lower states, in the DFT code (81 atoms): 560 s on 16 vCPUs (Intel Xeon).", "RPBE points that settle a saddle, and its search for lower states, in the DFT code (81 atoms): 703 s on 16 vCPUs (Intel Xeon 6975P-C)."]}